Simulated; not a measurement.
{"formula": "TlSrYCl6", "space_group": "P-31c", "property": "band gap", "method": {"name": "HSE06, without phonons or spin–orbit coupling, but for the values that name the coupling", "program": "dft", "known_error": "In our tests on ten halides of Tl or Pb, HSE06 without spin–orbit coupling missed the measured gap by 0.3 eV on average, either way."}, "notes": ["The change that spin–orbit coupling makes to the gap is from HSE06 made self-consistent with it.", "In our tests on five halides of Tl or Pb, HSE06's gap with the coupling was 0.4 to 1.0 eV narrower than the measured one."], "structure": {"cell": {"a": 7.312, "c": 12.615}, "sites": [["Tl", "2b", 0, 0, 0], ["Sr", "2c", "1/3", "2/3", 0.25], ["Y", "2d", "2/3", "1/3", 0.25], ["Cl", "12i", 0.025, 0.3823, 0.6307]], "relaxed_in": "r²SCAN+rVV10", "starting_structure": "a calculated one from the Alexandria database"}, "values": {"band_gap_eV": 5.31, "gap_type": "indirect", "valence_top_at": "Γ", "conduction_bottom_at": "M", "least_direct_gap_eV": 5.43, "least_direct_gap_at": "Γ", "band_gap_with_spin_orbit_eV": 5.05, "gap_type_with_spin_orbit": "direct, or nearly so", "least_direct_gap_with_spin_orbit_eV": 5.05}, "ground_state": {"method": "r²SCAN+rVV10", "program": "dft", "energy_above_hull_meV_per_atom": 61, "band_gap_eV": 4.62, "band_gap_with_spin_orbit_eV": 4.39, "magnetic_order": "none"}, "run_times": {"this_property": ["HSE06 single point with band energies (18 atoms, 12 k-points, bands at 3 k-points): 35 s on 16 vCPUs (Intel Xeon).", "HSE06 single point (18 atoms, 12 k-points): 26 s on 16 vCPUs (Intel Xeon).", "HSE06+SOC single point (18 atoms, 12 k-points): 1.7 min on 16 vCPUs (Intel Xeon).", "Together these used 43 vCPU-minutes."]}}